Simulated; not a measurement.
{"step": "Si–H + H on an anion → bare Si + H₂, in a cell of charge +1", "site": "a dangling bond on Si, backed by three O", "place": "4.3 Å into the amorphous SiO₂ from interface 2, strained Si₀.₇₅Ge₀.₂₅(110) under SiO₂", "stack": "SiO₂ on strained Si₀.₇₅Ge₀.₂₅(110)", "series": ["the step X–H + H on an anion → bare X + H₂, in a cell of charge +1 (X is the site's own atom), at the dangling bonds in a stack of SiO₂ on strained Si₀.₇₅Ge₀.₂₅(110)"], "model": "The clean cell has 231 atoms and is 10.9 × 11.5 Å in the plane. It repeats 19 Å of Si₀.₇₅Ge₀.₂₅ and 12 Å of amorphous SiO₂, with no vacuum. In the plane the Si₀.₇₅Ge₀.₂₅ has r²SCAN's lattice constant of Si (a = 5.444 Å). The alloy has its share of Ge in each plane, at random, but its atoms that bond to the film's anions are all Si, and so are those that bear H. Its band edges are those of a 16-atom cell, which in r²SCAN lay within 0.06 eV (about 10% of the gap) of the mean of six random 64-atom ones. The film is one small, fully bonded network of about 2.3 g/cm³, which stands in for the glass. The channel's atoms with one, two and three bonds to O number 10, 1 and 0 at interface 1, and 10, 0 and 0 at interface 2. The cell has the bonds of a model of SiO₂ on Si(110). That is one of 48 networks that were annealed by switching bonds under a model of springs, with six H atoms on chosen sorts of site. The learned potential PET-MAD relaxed the lowest, and r²SCAN chose among eight for a low energy, a clean gap, a small field in the channel and a usual density. The cell was aged until 47 anneals and pushes with PET-MAD proposed nothing that r²SCAN put 0.01 eV lower. r²SCAN then relaxed its atoms and its period. A real interface has many local structures, and this is only one.", "method": "Plane-wave PAW DFT in our DFT code, with waves that fade out about a cutoff of 510 eV and end at 561, the one k-point (¼, ¼, ¼) and 0.01 eV of Gaussian smearing. A model of springs sketched routes for this step, with its possible partners and the sides from which they meet. A learned potential followed those, and proposed 4 routes. The meta-GGA r²SCAN took a single point at each one's top, and relaxed the ends of the lowest 1, with all atoms free in a fixed lattice. It ran a climbing-image nudged elastic band of five inner images on 1 of them. The screened hybrid HSE06 then relaxed that route's ends and band again. The values in the double range-separated hybrid HISS are single points on HSE06's structures. A charge's periodic images are removed by this study's own solution of Komsa and Pasquarello's model for layered dielectrics. A band edge is the bulk's in the same functional, lined up by the potential in its layer. Every functional's start, top and end were solved with a search for lower electronic states. This is one step at one site of one model, and another mechanism can be lower. The energies have no vibrations, tunnelling or temperature.", "known_errors": "Against 10 measured activation energies of H₂'s reaction with dangling bonds and of the H's loss, with zero-point terms, HSE06 was 0.35 eV off on average (16% of their size). That missed our marks, but beat predicting no change between like cases. The others' mean misses were: HISS 0.36 eV (17%), r²SCAN 0.39 eV (18%). At the Si and Ge of a channel, its barriers counted from H₂ in the gas were on average 0.33 eV too low (21%), and its energies to free an H atom 0.48 eV too high (18%). Some of the measured barriers count from H₂ dissolved in the oxide, which could move that first error by 0.1 eV (6%) either way. Those are all in Si, SiGe, SiC or SiO₂, and no other material's, passivant's or step's energy was checked. In 162 cases drawn at random, a wider search from another seed found a top over 0.1 eV lower in r²SCAN for 11, by up to 1.05 eV (65% of its barrier). In 124 cases, VASP's r²SCAN barrier on the same structures differed by 0.01 eV on average (0.9%). A site alone was relaxed once from the clean stack's structure, with no search for lower forms. ", "conventions": "The reaction energy is the end's less the start's. Each is this route's own local minimum, with the reactants or the products side by side, and their lowest form can lie well under it. Atoms keep their numbers in the clean stack, but for added ones and the site's own H, which follow those, and z runs across the layers. Each near atom is given in one periodic image, so a bond may cross the cell's edge. An IAO charge is an atom's charge in our DFT code's intrinsic atomic orbitals. This thin cell's gap is wider than the bulk's, so it can hold a carrier on atoms that it would leave in a thick layer.", "bonds_in_HSE06": {"broken": ["Si126–H232", "O164–H233"], "formed": ["H232–H233"]}, "barrier_eV": {"HSE06": 0.95, "HISS": 1.06, "r²SCAN": 0.83}, "reverse_barrier_eV": {"HSE06": 0.18, "HISS": 0.27, "r²SCAN": 0.14}, "reaction_energy_eV": {"HSE06": 0.76, "HISS": 0.79, "r²SCAN": 0.69}, "eV over the neutral dangling bond alone, H₂ in the gas and a hole at the valence edge of Si₀.₇₅Ge₀.₂₅": {"start": {"HSE06": -1.06, "HISS": -1.28, "r²SCAN": -0.69}, "top": {"HSE06": -0.12, "HISS": -0.22, "r²SCAN": 0.14}, "end": {"HSE06": -0.3, "HISS": -0.49, "r²SCAN": 0.0}}, "agreement_of_the_functionals": {"spread_of_the_barrier": "0.23 eV, or 24% of HSE06's barrier", "all_give_the_reaction_energy_one_sign": true}, "paths": {"HSE06": {"distance_along_it_angstrom": [0.0, 0.36, 0.8, 1.2, 1.69, 2.03, 2.42], "uncorrected_energy_eV": [0.0, 0.02, 0.42, 0.93, 0.82, 0.76, 0.75], "lengths_angstrom": {"Si126–H232": [1.49, 1.49, 1.55, 1.73, 1.86, 1.91, 1.92], "O164–H233": [0.98, 0.98, 1.1, 1.56, 1.99, 2.23, 2.39], "H232–H233": [1.75, 1.62, 1.23, 0.87, 0.79, 0.78, 0.77]}}, "r²SCAN": {"distance_along_it_angstrom": [0.0, 0.37, 0.75, 1.17, 1.51, 1.93, 2.28], "uncorrected_energy_eV": [0.0, 0.03, 0.39, 0.82, 0.77, 0.69, 0.68], "lengths_angstrom": {"Si126–H232": [1.49, 1.5, 1.56, 1.74, 1.84, 1.91, 1.93], "O164–H233": [0.98, 0.99, 1.12, 1.6, 1.89, 2.2, 2.36], "H232–H233": [1.71, 1.57, 1.21, 0.86, 0.79, 0.78, 0.77]}}}, "hydrogen's_vibrations_in_r²SCAN": {"moving_atoms_with_all_others_held": ["H232", "H233"], "harmonic_modes_per_cm": {"start": [369, 808, 910, 1137, 2123, 3329], "top": ["188i", 497, 767, 968, 1331, 2734], "end": [264, 397, 458, 675, 950, 3987]}, "zero_point_energy_to_add_eV": {"barrier": {"H": -0.147, "D": -0.104}, "reverse_barrier": {"H": -0.027, "D": -0.019}, "reaction_energy": {"H": -0.12, "D": -0.085}}}, "rates": {"about": "Estimates as (kT/h) exp(−barrier/kT), with any zero-point term above, and with no entropy or tunnelling. They are for atoms that already lie as at that end, so the supply of a reactant isn't in them. A barrier under 0.15 eV has none, nor has a path with no top between its ends, or an end that is held or that lies over a dip. The isotope ratio is from the harmonic partition functions of the modes above. An error of 0.1 eV is a factor of 18 at 125 °C, and of 6 at 400 °C.", "forward at 125 °C": {"log10_per_second": {"HSE06": 2.8, "HISS": 1.4, "r²SCAN": 4.3}, "spread_in_decades": 2.9, "rate_over_that_with_D_for_every_moving_H": 3.7}, "forward at 400 °C": {"log10_per_second": {"HSE06": 7.1, "HISS": 6.3, "r²SCAN": 8.0}, "spread_in_decades": 1.7, "rate_over_that_with_D_for_every_moving_H": 2.3}, "reverse at 125 °C": {"log10_per_second": {"HSE06": 11.0, "HISS": 9.8}, "spread_in_decades": 1.2, "rate_over_that_with_D_for_every_moving_H": 1.9}, "reverse at 400 °C": {"log10_per_second": {"HSE06": 12.0, "HISS": 11.3}, "spread_in_decades": 0.7, "rate_over_that_with_D_for_every_moving_H": 1.8}}, "electrons_in_HSE06": {"gap of Si₀.₇₅Ge₀.₂₅, eV": 0.9, "start": {"iao_charges": {"H232": -0.23, "H233": 0.44, "Si126": 1.62, "O164": -0.74}}, "top": {"iao_charges": {"H232": -0.11, "H233": 0.26, "Si126": 1.8, "O164": -0.86}}, "end": {"iao_charges": {"H232": 0.07, "H233": 0.11, "Si126": 1.84, "O164": -0.93}}}, "ends_in_HSE06": {"start": [{"atom": "H232", "bonds_angstrom": {"Si126": 1.488}}, {"atom": "H233", "bonds_angstrom": {"O164": 0.977}}, {"atom": "Si126", "bonds_angstrom": {"H232": 1.488, "O208": 1.587, "O172": 1.606, "O204": 1.615}, "bond_angles_degrees": [106.6, 108.8, 109.4, 109.8, 110.2, 111.9]}, {"atom": "O164", "bonds_angstrom": {"H233": 0.977, "Si149": 1.752, "Si145": 1.755}, "bond_angles_degrees": [117.1, 120.9, 122.0]}], "end": [{"atom": "H232", "bonds_angstrom": {"H233": 0.775}}, {"atom": "H233", "bonds_angstrom": {"H232": 0.775}}, {"atom": "Si126", "bonds_angstrom": {"O208": 1.546, "O172": 1.557, "O204": 1.564}, "bond_angles_degrees": [116.4, 118.6, 120.8]}, {"atom": "O164", "bonds_angstrom": {"Si149": 1.636, "Si145": 1.636}, "bond_angles_degrees": [122.1]}]}, "near_atoms_in_HSE06_angstrom": {"start": {"H233": [0.34, 0.59, 0.2], "H232": [-0.58, -0.71, -0.52], "O164": [0.78, 1.36, 0.61], "Si126": [-0.54, -2.11, -0.03], "O172": [0.16, -2.09, 1.41], "Si145": [0.07, 2.0, 2.08], "O218": [-1.41, 1.42, 2.03], "Si149": [2.19, 2.09, -0.12], "O212": [2.52, -0.93, 1.53], "O204": [0.27, -3.04, -1.08], "O201": [2.76, 1.13, -1.26], "O208": [-2.02, -2.66, 0.13], "O206": [-1.99, 1.85, -1.98], "Si143": [1.61, -2.16, 2.09], "O190": [1.68, -0.14, -3.25], "O194": [-0.32, -1.79, -3.24], "O231": [0.97, 1.53, 3.31], "O214": [1.65, 3.48, -0.69], "O185": [0.08, 3.55, 1.81], "O213": [3.08, 2.2, 1.2], "Si132": [0.35, -0.58, -4.04], "Si139": [-0.1, -3.25, -2.64], "Si147": [-3.26, -3.67, 0.24], "O210": [-1.5, -4.05, -2.79]}, "top, those over 0.1 Å from the start": {"H233": [0.0, 0.0, 0.0], "H232": [-0.5, -0.56, -0.43], "O164": [0.73, 1.25, 0.57], "Si126": [-0.49, -2.22, 0.06], "Si145": [0.08, 1.9, 1.97], "Si149": [2.09, 2.0, -0.09], "O204": [0.32, -2.91, -1.1]}, "end, those over 0.1 Å from the start": {"H233": [-0.4, -0.52, -0.28], "H232": [-0.83, -0.8, -0.86], "Si126": [-0.49, -2.46, 0.06], "Si145": [0.11, 1.95, 1.97], "Si149": [2.11, 2.04, -0.08]}}, "run_times": ["r²SCAN relaxation in our DFT code (231 atoms): 51 s on 16 vCPUs (AMD EPYC).", "r²SCAN single point with a search for lower states in our DFT code, 5 runs (230 to 232 atoms): 155 to 240 s each on 16 vCPUs (AMD EPYC, Intel Xeon).", "sketches of the reaction's routes from a model of springs: 4 s on 2 vCPUs (AMD EPYC).", "searches for saddles and their ends with a learned potential, and not DFT (232 atoms): 121 s on one shared H100.", "r²SCAN single point in our DFT code, 4 runs (232 atoms): 62 to 84 s each on 16 vCPUs (AMD EPYC 9755, Intel Xeon 6975P-C).", "r²SCAN relaxation of a reaction's end in our DFT code, 3 runs (230 to 232 atoms): 95 to 188 s each on 16 vCPUs (AMD EPYC, Intel Xeon).", "r²SCAN elastic band in our DFT code (232 atoms): 1,849 s on 16 vCPUs (Intel Xeon).", "HSE06 relaxation in our DFT code (231 atoms): 279 s on 16 vCPUs (AMD EPYC).", "HSE06 single point with a search for lower states in our DFT code, 2 runs (230 to 231 atoms): 30 to 31 s each on one H200.", "HSE06 relaxation of a reaction's end in our DFT code, 2 runs (232 atoms): 220 to 471 s each on 16 vCPUs (AMD EPYC, Intel Xeon).", "HSE06 elastic band in our DFT code (232 atoms): 1,915 s on 32 vCPUs (AMD EPYC).", "HSE06 single point with a search for lower states in our DFT code, 3 runs (232 atoms): 33 to 34 s each on one H100.", "HSE06 relaxation of a reaction's end in our DFT code (230 atoms): 19 s on one H200.", "HISS single point with a search for lower states in our DFT code, 4 runs (230 to 232 atoms): 48 to 60 s each on one H100.", "HISS single point with a search for lower states in our DFT code (231 atoms): 48 s on one H200.", "r²SCAN displacements of hydrogen in our DFT code, 3 runs (232 atoms): 423 to 578 s each on 16 vCPUs (Intel Xeon)."]}